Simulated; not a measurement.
{"formula": "EuAl3(BO3)4", "space_group": "C2", "property": "piezoelectric response", "method": {"name": "r²SCAN, from the Berry phases and stresses of strained cells, the Born charges and the vibrations at Γ, at 0 K, with those charges from Berry phases, and with the electronic permittivity in HSE06, in its magnetic order", "program": "dft", "known_error": "In our tests of r²SCAN on three crystals like wurtzite, d₃₃ was 2 to 20% from the measured one, and a soft crystal's coefficients, or those whose electrons' and atoms' parts largely cancel, can be much further off; none of those tests was on a magnet."}, "notes": ["The coefficients are the independent ones of one domain, in Voigt's notation, with x along a and y in the plane of a and b. e is for a held strain, and d for a free crystal. Both change sign in the inverted crystal.", "The remaining notes are on the crystal's structure and ground state.", "r²SCAN puts Eu's filled 4f levels too high, which narrows the gap of a compound of divalent Eu or closes it, and its volume can be 5% too small. It also binds trivalent Eu too weakly, by about 0.6 eV for each Eu atom beyond its usual error, in our test against measurement.", "Beside the open 4f shell of trivalent Ce, Eu or Yb, the gap in r²SCAN usually opens at the 4f levels, and was 4 to 8 times too narrow in our tests on five oxides.", "r²SCAN can choose the wrong magnetic order, or give one to a crystal that really has none."], "caution": "The crystal's structure or ground state is in some doubt; see the notes after the results.", "values": {"largest_longitudinal_e_C_per_m2": 1.5, "largest_longitudinal_d_pC_per_N": 11.8, "largest_shear_d_pC_per_N": 41.6, "size_of_hydrostatic_d_pC_per_N": 0.0, "largest_longitudinal_g_mV_m_per_N": 95.5, "largest_thickness_coupling_k2_percent": 5.1, "largest_shear_thickness_coupling_k2_percent": 18.5, "largest_clamped_film_e31f_C_per_m2": 2.35, "largest_harvesting_figure_GPa": 48.5, "e_C_per_m2": {"e14": 1.18, "e16": -0.17, "e21": -1.05, "e22": 1.5, "e23": -0.5, "e25": 0.67, "e34": -0.41, "e36": 0.23}, "d_pC_per_N": {"d14": 40.1, "d16": 2.5, "d21": -8.0, "d22": 9.1, "d23": -1.1, "d25": 7.4, "d34": -13.4, "d36": 0.6}, "elastic_constants_GPa": {"C11": 293, "C12": 187, "C13": 136, "C22": 388, "C23": 128, "C33": 288, "C44": 30.2, "C55": 115, "C66": 120, "C15": -36.0, "C25": -54.6, "C35": -35.1, "C46": -11.9}}, "structure": {"cell": {"a": 7.308, "b": 9.226, "c": 5.925, "beta": 114.28}, "sites": [["Eu", "2a", 0, 0, 0], ["Al", "2a", 0, 0.5759, 0], ["Al", "4c", 0.2191, 0.2378, 0.5493], ["B", "2b", 0, 0.519, 0.5], ["B", "2b", 0, 0.9587, 0.5], ["B", "4c", 0.2175, 0.2945, 0.0569], ["O", "2b", 0, 0.1084, 0.5], ["O", "2b", 0, 0.3689, 0.5], ["O", "4c", 0.074, 0.5931, 0.3518], ["O", "4c", 0.1031, 0.8898, 0.3863], ["O", "4c", 0.1703, 0.2135, 0.2174], ["O", "4c", 0.1985, 0.442, 0.0362], ["O", "4c", 0.2, 0.728, 0.0897]], "relaxed_in": "r²SCAN", "starting_structure": "a calculated one from the Materials Project"}, "ground_state": {"method": "r²SCAN", "program": "dft", "energy_above_hull_meV_per_atom": 0, "magnetic_order": "ferromagnetic", "kind_of_order_is_decided_in_this_method": false}, "notes_on_the_results": {"notes": ["Perturbation theory here doesn't take r²SCAN with spin, so the electronic permittivity, on which k² and g rest in part, is HSE06's. In our tests HSE06's electronic permittivity was 5% below the measured one in MnO, but 20 and 51% above it in two compounds of Eu.", "The longitudinal e is largest in size along b, at +1.50 C/m². Of that, −0.27 comes from the electrons with the atoms held, and +1.77 from the atoms' shifts, to which the vibration at 92 cm⁻¹ (58% Eu and 28% O, by kinetic energy) gives +1.55.", "A plate's most nearly longitudinal thickness vibration has a coupling k² of up to 5.1%, with the plate's normal along b. Along it, the static permittivity with the cell held is 12.2, and the stiffness against stretching is 388 GPa. A shear thickness vibration's k² is up to 18.5%, with the normal along (x, y, z) = (−0.61, 0.78, 0.17). Its motion is along (x, y, z) = (0.61, 0.60, −0.52), with an e of 1.35 C/m² in size and a stiffness at zero field of 77.9 GPa. The static permittivity along that normal is 11.7.", "In a film that its substrate holds in the plane, the transverse coefficient e₃₁,f, which is the charge on its faces for a stretch in the plane, is up to 2.35 C/m² in size, with the film's normal along b. With that normal, e₃₁,f is −2.35 C/m² for a stretch along (x, y, z) = (0.84, 0.00, −0.55), against −0.42 for one across that. Of the −2.35, +0.38 comes from the electrons with the atoms held, and −2.73 from the atoms' shifts, to which the vibration at 92 cm⁻¹ (58% Eu and 28% O, by kinetic energy) gives −2.30. The harvesting figure e₃₁,f²/ε is up to 48.5 GPa, with the normal along b, where the film's relative permittivity is 12.9.", "In size, the largest longitudinal d is 11.8 pC/N, along (x, y, z) = (−0.53, −0.53, 0.67). The largest voltage coefficient g of a plate with electrodes on its faces, which is d over the free crystal's permittivity, both along its normal, is 95.5 mV m/N, along (x, y, z) = (−0.49, −0.49, 0.72). The largest shear coefficient of any cut is 41.6 pC/N in size, with the field along (x, y, z) = (−0.98, 0.00, 0.19), and the shear in the plane normal to the field. The hydrostatic coefficient, which is the polarisation that an equal pressure on all sides gives, is 0.0 pC/N in size. For a field along the polar axis, in whichever sense gives the larger result, the least of the three principal strain coefficients is −9.1 pC/N.", "A comparison in PBEsol, with a U of 8.8 eV on Eu, on the crystal relaxed again, gave no result. Under a small strain the magnetic atoms' orbitals changed their filling, so the response couldn't be followed. That relaxation, and any run in PBEsol with phonons or Berry phases, count in this record's times, but not in its values.", "The remaining notes are on the crystal's structure and ground state.", "The crystal's relaxation began in space group R32 with 20 atoms in the primitive cell, and didn't keep that symmetry.", "Its Eu has a moment of about 6 μB, which marks it as trivalent, or nearly so. The real trivalent ion has no moment in its ground state, since its orbital moment, which is left out here, cancels its spin. r²SCAN also puts its one empty majority-spin 4f level at or just above the Fermi level, which closes any real gap or makes it far too narrow.", "The magnetic order is undecided, since the lowest states are too close to rank with confidence."]}, "run_times": {"this_property": ["r²SCAN finite-difference Γ-point phonons with their ground state (20 atoms, 245 k-points, spin-polarised): 42 min on 16 vCPUs (Intel Xeon).", "r²SCAN single point with Berry-phase polarisation, 76 runs (20 atoms, spin-polarised): from 15 s (7×7×7 k-mesh) to 2.5 min (8×8×8 k-mesh) on 16 vCPUs, summing to 65 min.", "HSE06 single point (20 atoms, 45 k-points, spin-polarised): 64 s on 16 vCPUs (Intel Xeon).", "HSE06 DFPT permittivity and Born charges with their ground state (20 atoms, 45 k-points, further k-points of its own for the field's response, spin-polarised): 5.5 min on 32 vCPUs (Intel Xeon).", "PBEsol+U single point, 4 runs (20 atoms, spin-polarised): from 12 s (36 k-points, light settings) to 20 s (48 k-points) on 4 vCPUs (AMD EPYC), summing to 62 s.", "PBEsol+U search for the lowest filling of the orbitals, 2 runs (20 atoms, 18 k-points, spin-polarised, light settings): 45 to 57 s each on 4 vCPUs (AMD EPYC).", "PBEsol+U relaxation, 3 runs (20 atoms, spin-polarised): from 16 s (48 k-points, 6 steps) to 36 s (245 k-points, 2 steps) on 16 vCPUs (AMD EPYC), summing to 69 s.", "PBEsol+U single point with band energies, 2 runs (20 atoms, 245 k-points, spin-polarised): 15 s (bands at 33 k-points) and 25 s (bands at 92 k-points) on 16 vCPUs (AMD EPYC).", "PBEsol+U DFPT Γ-point phonons, permittivity and Born charges with their ground state (20 atoms, 84 k-points, 128-point k-mesh for the field's response in a reduced basis, 320-point k-mesh for the sum of the electric susceptibility, spin-polarised): 29 min on 16 vCPUs (AMD EPYC).", "PBEsol+U single point with Berry-phase polarisation, 5 runs (20 atoms, 5×5×5 k-mesh, spin-polarised): 42 to 70 s each on 4 vCPUs (Intel Xeon), summing to 4.9 min.", "PBEsol+U single point with Berry-phase polarisation (20 atoms, 5×5×5 k-mesh, spin-polarised): 2.2 min on 16 vCPUs (Intel Xeon).", "Together these used 41 vCPU-hours."]}}